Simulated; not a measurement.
{"material": "amorphous Si₀.₇Mg₀.₃O₁.₇ on GaN", "family": "amorphous insulators on GaN and silicon carbide", "design": {"channel": "GaN", "host": "Si", "guest": "Mg", "share": 0.3, "nitrogen": 0}, "what": "one periodic stack of amorphous Si₀.₇Mg₀.₃O₁.₇ and GaN(0001), with two interfaces", "formula": "Ga120Mg14H18N120O89Si33", "method": "Quenched from the melt with the learned potential PET-MAD, and partly relaxed in r²SCAN with the channel's inner planes held. The barriers use this stack's line-up, HSE06 edges for the channel, and dielectric-dependent PBE0 edges for the vibrating glass. The channel is two mirrored halves, whose backs are capped with hydrogen and face each other across a gap.", "check_against_measurements": {"summary": "Barriers for holes were compared with 18 photoemission values from three groups, mostly of simple oxides on GaN. A change of insulator within one group's values was 0.63 eV off, against 1.03 eV for predicting no change, but among the metal oxides alone it was hardly better than predicting no change. Barriers for electrons failed the same check (1.6 eV off, no better than no change), and oxynitrides, the interface's own dipole and the other properties are unchecked.", "properties": {"barrier for holes": {"bar": "missed, with an error in a change of 0.63 eV, where 0.5 was allowed and predicting no change gives 1.03", "least_change_taken_as_resolved": "0.65 eV"}}, "failed": {"barrier for electrons": "an error in a change of 1.63 eV, against a bar of 0.50 and 1.60 for predicting no change"}}, "known_limit": "Against 12 measured cases on GaN and SiC, ten of this method's conduction edges were within about 0.8 eV, as often high as low. MgO's was about 3 eV too low, and that of an oxide of Al and Ti 1.5 eV too high. So a change in the barrier for electrons between insulators was no better than predicting none.", "caveats": ["By our own rule, a cell is partly crystallised if its cations' strongest Bragg peak is over half a perfect crystal's. Glassy ones have 0.15 to 0.4 of it, and some lie between.", "The hybrid's gaps of these glasses can miss those of real films by about 2 eV either way. Silica's is 9.9 eV against a measured 8.9 (Afanas'ev and Stesmans, 2000), and MgO's barriers on GaN are 2.3 eV for holes and 0.1 for electrons, against a measured 1.2 and 2.8 (Supardan and colleagues, 2019)."], "against_photoemission": "This very pair wasn't compared. In the check's SiO₂ on GaN, the barrier for holes is within 0.1 eV of the median of 2 series of measurements (whose values span 1.2 eV). This design may miss by another amount.", "quench_ps": 13.8, "partly_crystallised": false, "strongest_bragg_peak_of_the_cations": 0.275, "barriers_ev": {"electrons": 3.267, "holes": 2.022}, "r2scan_gap_at_one_k_point_ev": 2.292, "largest_force_left_ev_angstrom": 0.115, "structure_from_learned_potential": {"lattice_angstrom": [[9.567, 5.524, 0.0], [-9.567, 5.524, 0.0], [0.0, 0.0, 47.192]], "sites_fractional": [["Ga", 0.0033, 0.5004, 0.5943], ["Ga", 0.173, 0.8284, 0.5933], ["Ga", 0.9956, 0.9955, 0.5949], ["Ga", 0.1618, 0.3336, 0.593], ["Ga", 0.3376, 0.6793, 0.5941], ["Ga", 0.3321, 0.1675, 0.5916], ["Ga", 0.4895, 0.4957, 0.5948], ["Ga", 0.6464, 0.8227, 0.5929], ["Ga", 0.4979, 0.0098, 0.5926], ["Ga", 0.6744, 0.3363, 0.5963], ["Ga", 0.8244, 0.6691, 0.6], ["Ga", 0.832, 0.1637, 0.5935], ["N", 0.166, 0.6629, 0.5787], ["N", 0.3278, 0.0017, 0.5793], ["N", 0.1635, 0.1661, 0.5805], ["N", 0.3271, 0.5022, 0.581], ["N", 0.4973, 0.846, 0.5785], ["N", 0.5039, 0.3341, 0.5816], ["N", 0.6594, 0.6617, 0.582], ["N", 0.8233, 0.9887, 0.5814], ["N", 0.6714, 0.1725, 0.5804], ["N", 0.8368, 0.5091, 0.5831], ["N", 0.9992, 0.8281, 0.5842], ["N", 0.9971, 0.3313, 0.5798], ["Ga", 0.1667, 0.6657, 0.5386], ["Ga", 0.3325, 0.9998, 0.5385], ["Ga", 0.1659, 0.1665, 0.5391], ["Ga", 0.3323, 0.5005, 0.5396], ["Ga", 0.4995, 0.8349, 0.5382], ["Ga", 0.5018, 0.3339, 0.5398], ["Ga", 0.6666, 0.6657, 0.54], ["Ga", 0.8318, 0.9986, 0.5397], ["Ga", 0.6679, 0.1681, 0.5394], ["Ga", 0.8341, 0.502, 0.5408], ["Ga", 0.9994, 0.8316, 0.5408], ["Ga", 0.9998, 0.3336, 0.539], ["N", 0.0, 0.5, 0.5259], ["N", 0.1667, 0.8333, 0.5259], ["N", 0.0, 0.0, 0.5259], ["N", 0.1667, 0.3333, 0.5259], ["N", 0.3333, 0.6667, 0.5259], ["N", 0.3333, 0.1667, 0.5259], ["N", 0.5, 0.5, 0.5259], ["N", 0.6667, 0.8333, 0.5259], ["N", 0.5, 0.0, 0.5259], ["N", 0.6667, 0.3333, 0.5259], ["N", 0.8333, 0.6667, 0.5259], ["N", 0.8333, 0.1667, 0.5259], ["Ga", 0.0, 0.5, 0.4845], ["Ga", 0.1667, 0.8333, 0.4845], ["Ga", 0.0, 0.0, 0.4845], ["Ga", 0.1667, 0.3333, 0.4845], ["Ga", 0.3333, 0.6667, 0.4845], ["Ga", 0.3333, 0.1667, 0.4845], ["Ga", 0.5, 0.5, 0.4845], ["Ga", 0.6667, 0.8333, 0.4845], ["Ga", 0.5, 0.0, 0.4845], ["Ga", 0.6667, 0.3333, 0.4845], ["Ga", 0.8333, 0.6667, 0.4845], ["Ga", 0.8333, 0.1667, 0.4845], ["N", 0.1667, 0.6667, 0.4709], ["N", 0.3333, 1.0, 0.4709], ["N", 0.1667, 0.1667, 0.4709], ["N", 0.3333, 0.5, 0.4709], ["N", 0.5, 0.8333, 0.4709], ["N", 0.5, 0.3333, 0.4709], ["N", 0.6667, 0.6667, 0.4709], ["N", 0.8333, 1.0, 0.4709], ["N", 0.6667, 0.1667, 0.4709], ["N", 0.8333, 0.5, 0.4709], ["N", 0.0, 0.8333, 0.4709], ["N", 1.0, 0.3333, 0.4709], ["Ga", 0.1667, 0.6667, 0.4294], ["Ga", 0.3333, 1.0, 0.4294], ["Ga", 0.1667, 0.1667, 0.4294], ["Ga", 0.3333, 0.5, 0.4294], ["Ga", 0.5, 0.8333, 0.4294], ["Ga", 0.5, 0.3333, 0.4294], ["Ga", 0.6667, 0.6667, 0.4294], ["Ga", 0.8333, 1.0, 0.4294], ["Ga", 0.6667, 0.1667, 0.4294], ["Ga", 0.8333, 0.5, 0.4294], ["Ga", 0.0, 0.8333, 0.4294], ["Ga", 1.0, 0.3333, 0.4294], ["N", 0.0, 0.5, 0.4159], ["N", 0.1667, 0.8333, 0.4159], ["N", 0.0, 0.0, 0.4159], ["N", 0.1667, 0.3333, 0.4159], ["N", 0.3333, 0.6667, 0.4159], ["N", 0.3333, 0.1667, 0.4159], ["N", 0.5, 0.5, 0.4159], ["N", 0.6667, 0.8333, 0.4159], ["N", 0.5, 0.0, 0.4159], ["N", 0.6667, 0.3333, 0.4159], ["N", 0.8333, 0.6667, 0.4159], ["N", 0.8333, 0.1667, 0.4159], ["Ga", 0.0, 0.5, 0.3744], ["Ga", 0.1667, 0.8333, 0.3744], ["Ga", 0.0, 0.0, 0.3744], ["Ga", 0.1667, 0.3333, 0.3744], ["Ga", 0.3333, 0.6667, 0.3744], ["Ga", 0.3333, 0.1667, 0.3744], ["Ga", 0.5, 0.5, 0.3744], ["Ga", 0.6667, 0.8333, 0.3744], ["Ga", 0.5, 0.0, 0.3744], ["Ga", 0.6667, 0.3333, 0.3744], ["Ga", 0.8333, 0.6667, 0.3744], ["Ga", 0.8333, 0.1667, 0.3744], ["N", 0.1667, 0.6667, 0.3608], ["N", 0.3333, 1.0, 0.3608], ["N", 0.1667, 0.1667, 0.3608], ["N", 0.3333, 0.5, 0.3608], ["N", 0.5, 0.8333, 0.3608], ["N", 0.5, 0.3333, 0.3608], ["N", 0.6667, 0.6667, 0.3608], ["N", 0.8333, 1.0, 0.3608], ["N", 0.6667, 0.1667, 0.3608], ["N", 0.8333, 0.5, 0.3608], ["N", 0.0, 0.8333, 0.3608], ["N", 1.0, 0.3333, 0.3608], ["H", 0.3333, 1.0, 0.3392], ["H", 0.1667, 0.1667, 0.3392], ["H", 0.3333, 0.5, 0.3392], ["H", 0.5, 0.8333, 0.3392], ["H", 0.6667, 0.6667, 0.3392], ["H", 0.6667, 0.1667, 0.3392], ["H", 0.8333, 0.5, 0.3392], ["H", 0.0, 0.8333, 0.3392], ["H", 1.0, 0.3333, 0.3392], ["Ga", 0.0011, 0.4937, 0.9979], ["Ga", 0.1651, 0.8277, 0.9983], ["Ga", 0.9999, 0.0, 0.999], ["Ga", 0.1674, 0.3327, 0.0024], ["Ga", 0.332, 0.6647, 0.0022], ["Ga", 0.3353, 0.1674, 0.0008], ["Ga", 0.5044, 0.5053, 0.0012], ["Ga", 0.6679, 0.8336, 0.0016], ["Ga", 0.4956, 0.9986, 0.0018], ["Ga", 0.6706, 0.343, 0.9994], ["Ga", 0.8344, 0.6682, 0.0011], ["Ga", 0.8392, 0.1729, 0.001], ["N", 0.1638, 0.6629, 0.0135], ["N", 0.3298, 0.997, 0.0137], ["N", 0.1683, 0.165, 0.0135], ["N", 0.3354, 0.5005, 0.0144], ["N", 0.5006, 0.8353, 0.0138], ["N", 0.5008, 0.336, 0.0136], ["N", 0.6679, 0.6691, 0.0157], ["N", 0.8337, 0.0015, 0.0136], ["N", 0.6645, 0.1686, 0.0116], ["N", 0.8399, 0.503, 0.0134], ["N", 0.0047, 0.8359, 0.0128], ["N", 0.0023, 0.3335, 0.0156], ["Ga", 0.165, 0.6657, 0.0547], ["Ga", 0.3318, 0.9989, 0.0551], ["Ga", 0.1665, 0.166, 0.055], ["Ga", 0.3339, 0.4999, 0.0555], ["Ga", 0.5004, 0.8335, 0.0555], ["Ga", 0.5004, 0.334, 0.055], ["Ga", 0.667, 0.6668, 0.056], ["Ga", 0.8341, 0.0004, 0.0549], ["Ga", 0.6668, 0.1676, 0.0546], ["Ga", 0.8352, 0.5007, 0.0546], ["Ga", 0.0012, 0.834, 0.0544], ["Ga", 0.0004, 0.3343, 0.0558], ["N", 0.0, 0.5, 0.0686], ["N", 0.1667, 0.8333, 0.0686], ["N", 0.0, 0.0, 0.0686], ["N", 0.1667, 0.3333, 0.0686], ["N", 0.3333, 0.6667, 0.0686], ["N", 0.3333, 0.1667, 0.0686], ["N", 0.5, 0.5, 0.0686], ["N", 0.6667, 0.8333, 0.0686], ["N", 0.5, 0.0, 0.0686], ["N", 0.6667, 0.3333, 0.0686], ["N", 0.8333, 0.6667, 0.0686], ["N", 0.8333, 0.1667, 0.0686], ["Ga", 0.0, 0.5, 0.1101], ["Ga", 0.1667, 0.8333, 0.1101], ["Ga", 0.0, 0.0, 0.1101], ["Ga", 0.1667, 0.3333, 0.1101], ["Ga", 0.3333, 0.6667, 0.1101], ["Ga", 0.3333, 0.1667, 0.1101], ["Ga", 0.5, 0.5, 0.1101], ["Ga", 0.6667, 0.8333, 0.1101], ["Ga", 0.5, 0.0, 0.1101], ["Ga", 0.6667, 0.3333, 0.1101], ["Ga", 0.8333, 0.6667, 0.1101], ["Ga", 0.8333, 0.1667, 0.1101], ["N", 0.1667, 0.6667, 0.1236], ["N", 0.3333, 1.0, 0.1236], ["N", 0.1667, 0.1667, 0.1236], ["N", 0.3333, 0.5, 0.1236], ["N", 0.5, 0.8333, 0.1236], ["N", 0.5, 0.3333, 0.1236], ["N", 0.6667, 0.6667, 0.1236], ["N", 0.8333, 1.0, 0.1236], ["N", 0.6667, 0.1667, 0.1236], ["N", 0.8333, 0.5, 0.1236], ["N", 0.0, 0.8333, 0.1236], ["N", 1.0, 0.3333, 0.1236], ["Ga", 0.1667, 0.6667, 0.1651], ["Ga", 0.3333, 1.0, 0.1651], ["Ga", 0.1667, 0.1667, 0.1651], ["Ga", 0.3333, 0.5, 0.1651], ["Ga", 0.5, 0.8333, 0.1651], ["Ga", 0.5, 0.3333, 0.1651], ["Ga", 0.6667, 0.6667, 0.1651], ["Ga", 0.8333, 1.0, 0.1651], ["Ga", 0.6667, 0.1667, 0.1651], ["Ga", 0.8333, 0.5, 0.1651], ["Ga", 0.0, 0.8333, 0.1651], ["Ga", 1.0, 0.3333, 0.1651], ["N", 0.0, 0.5, 0.1787], ["N", 0.1667, 0.8333, 0.1787], ["N", 0.0, 0.0, 0.1787], ["N", 0.1667, 0.3333, 0.1787], ["N", 0.3333, 0.6667, 0.1787], ["N", 0.3333, 0.1667, 0.1787], ["N", 0.5, 0.5, 0.1787], ["N", 0.6667, 0.8333, 0.1787], ["N", 0.5, 0.0, 0.1787], ["N", 0.6667, 0.3333, 0.1787], ["N", 0.8333, 0.6667, 0.1787], ["N", 0.8333, 0.1667, 0.1787], ["Ga", 0.0, 0.5, 0.2201], ["Ga", 0.1667, 0.8333, 0.2201], ["Ga", 0.0, 0.0, 0.2201], ["Ga", 0.1667, 0.3333, 0.2201], ["Ga", 0.3333, 0.6667, 0.2201], ["Ga", 0.3333, 0.1667, 0.2201], ["Ga", 0.5, 0.5, 0.2201], ["Ga", 0.6667, 0.8333, 0.2201], ["Ga", 0.5, 0.0, 0.2201], ["Ga", 0.6667, 0.3333, 0.2201], ["Ga", 0.8333, 0.6667, 0.2201], ["Ga", 0.8333, 0.1667, 0.2201], ["N", 0.1667, 0.6667, 0.2337], ["N", 0.3333, 1.0, 0.2337], ["N", 0.1667, 0.1667, 0.2337], ["N", 0.3333, 0.5, 0.2337], ["N", 0.5, 0.8333, 0.2337], ["N", 0.5, 0.3333, 0.2337], ["N", 0.6667, 0.6667, 0.2337], ["N", 0.8333, 1.0, 0.2337], ["N", 0.6667, 0.1667, 0.2337], ["N", 0.8333, 0.5, 0.2337], ["N", 0.0, 0.8333, 0.2337], ["N", 1.0, 0.3333, 0.2337], ["H", 0.3333, 1.0, 0.2553], ["H", 0.1667, 0.1667, 0.2553], ["H", 0.3333, 0.5, 0.2553], ["H", 0.5, 0.8333, 0.2553], ["H", 0.6667, 0.6667, 0.2553], ["H", 0.6667, 0.1667, 0.2553], ["H", 0.8333, 0.5, 0.2553], ["H", 0.0, 0.8333, 0.2553], ["H", 1.0, 0.3333, 0.2553], ["O", 0.4326, 0.8238, 0.6673], ["O", 0.658, 0.0023, 0.905], ["Si", 0.5585, 0.5307, 0.8996], ["Si", 0.4868, 0.1558, 0.7901], ["O", 0.5504, 0.3897, 0.9139], ["O", 0.507, 0.0742, 0.6285], ["O", 0.7883, 0.4155, 0.6919], ["O", 0.1557, 0.2806, 0.6346], ["Si", 0.4463, 0.9226, 0.8268], ["O", 0.0543, 0.3088, 0.7673], ["O", 0.6176, 0.1484, 0.7758], ["Si", 0.3177, 0.7975, 0.9471], ["O", 0.0015, 0.1986, 0.9236], ["O", 0.592, 0.9562, 0.8102], ["O", 0.1577, 0.6942, 0.6723], ["O", 0.4986, 0.4835, 0.7727], ["O", 0.9538, 0.8653, 0.8606], ["O", 0.7843, 0.6999, 0.6379], ["O", 0.8055, 0.8707, 0.8197], ["O", 0.0925, 0.8797, 0.7509], ["Mg", 0.6743, 0.8476, 0.7899], ["O", 0.4224, 0.5435, 0.9059], ["Si", 0.1096, 0.2309, 0.7468], ["O", 0.805, 0.4238, 0.9123], ["Mg", 0.9756, 0.6786, 0.7514], ["O", 0.7359, 0.9644, 0.7035], ["O", 0.5379, 0.2206, 0.673], ["Si", 0.7017, 0.65, 0.6678], ["O", 0.1453, 0.4509, 0.9186], ["O", 0.6273, 0.4807, 0.6688], ["O", 0.864, 0.1917, 0.9626], ["O", 0.5928, 0.1918, 0.9317], ["Si", 0.1344, 0.5436, 0.6606], ["Si", 0.9965, 0.0512, 0.9285], ["O", 0.29, 0.3549, 0.8274], ["O", 0.2667, 0.1591, 0.8663], ["O", 0.9895, 0.4243, 0.8755], ["O", 0.1863, 0.8929, 0.8758], ["O", 0.1034, 0.5207, 0.8196], ["O", 0.141, 0.1332, 0.7692], ["O", 0.2618, 0.5645, 0.8657], ["O", 0.2626, 0.1174, 0.7226], ["O", 0.3101, 0.7866, 0.8136], ["O", 0.3066, 0.9752, 0.6682], ["Si", 0.8753, 0.107, 0.7059], ["Si", 0.914, 0.9667, 0.8431], ["O", 0.9822, 0.5104, 0.7319], ["O", 0.4988, 0.3679, 0.7212], ["Mg", 0.688, 0.4977, 0.7184], ["O", 0.3398, 0.6789, 0.9628], ["O", 0.5195, 0.5576, 0.9631], ["Mg", 0.6512, 0.6864, 0.8387], ["O", 0.5649, 0.3231, 0.7986], ["Si", 0.4489, 0.6934, 0.6559], ["Si", 0.9183, 0.3998, 0.7065], ["Si", 0.738, 0.9335, 0.8886], ["O", 0.5758, 0.7352, 0.7557], ["Mg", 0.9233, 0.3782, 0.8342], ["Si", 0.0315, 0.3307, 0.9461], ["O", 0.4296, 0.4436, 0.6315], ["Si", 0.1414, 0.6783, 0.8104], ["O", 0.2916, 0.5592, 0.6599], ["Mg", 0.2939, 0.5339, 0.8224], ["O", 0.2736, 0.8095, 0.6242], ["O", 0.7313, 0.3679, 0.6338], ["O", 0.3092, 0.2893, 0.6796], ["O", 0.125, 0.2916, 0.8723], ["Si", 0.877, 0.4775, 0.882], ["Si", 0.1942, 0.2373, 0.8488], ["Si", 0.4253, 0.11, 0.6515], ["Si", 0.0381, 0.7807, 0.8616], ["O", 0.5735, 0.6885, 0.673], ["O", 0.9783, 0.1498, 0.6782], ["Mg", 0.33, 0.5103, 0.9423], ["O", 0.3487, 0.086, 0.7715], ["O", 0.5095, 0.6696, 0.8094], ["Si", 0.2277, 0.0408, 0.8904], ["Mg", 0.424, 0.7099, 0.8843], ["O", 0.3582, 0.7993, 0.9146], ["Mg", 0.9781, 0.1528, 0.7941], ["O", 0.0685, 0.5053, 0.6298], ["O", 0.4533, 0.8933, 0.8595], ["O", 0.1728, 0.3472, 0.9636], ["O", 0.0003, 0.0146, 0.9609], ["O", 0.7919, 0.0352, 0.7755], ["O", 0.7795, 0.4068, 0.8545], ["Si", 0.6768, 0.367, 0.665], ["Si", 0.9883, 0.1444, 0.645], ["O", 0.8498, 0.237, 0.7141], ["Si", 0.6398, 0.4876, 0.7835], ["O", 0.6296, 0.7879, 0.874], ["O", 0.7641, 0.6895, 0.7002], ["Si", 0.4322, 0.1006, 0.9425], ["O", 0.6652, 0.8303, 0.9613], ["O", 0.0375, 0.4289, 0.6832], ["O", 0.7558, 0.5385, 0.7584], ["O", 0.9951, 0.0119, 0.6332], ["O", 0.0543, 0.1073, 0.8306], ["O", 0.5904, 0.5264, 0.8664], ["Si", 0.1427, 0.4384, 0.8841], ["Mg", 0.7409, 0.0191, 0.9422], ["Si", 0.3407, 0.282, 0.7134], ["O", 0.0892, 0.6568, 0.7787], ["O", 0.4474, 0.0705, 0.8205], ["O", 0.9548, 0.6463, 0.8818], ["O", 0.1145, 0.0385, 0.9113], ["O", 0.9831, 0.1087, 0.7293], ["O", 0.3021, 0.5616, 0.7759], ["Mg", 0.1138, 0.5052, 0.7626], ["O", 0.0079, 0.4548, 0.9605], ["Mg", 0.4793, 0.9802, 0.8948], ["O", 0.8744, 0.1732, 0.6307], ["Si", 0.4629, 0.6085, 0.7761], ["Si", 0.7134, 0.1, 0.7929], ["Mg", 0.6218, 0.414, 0.8392], ["Si", 0.2039, 0.0389, 0.7531], ["Si", 0.6733, 0.6876, 0.9512], ["O", 0.1865, 0.8065, 0.9595], ["O", 0.8119, 0.7007, 0.9647], ["O", 0.6851, 0.4068, 0.9632], ["O", 0.8403, 0.9387, 0.9156], ["Si", 0.2915, 0.8284, 0.6586], ["O", 0.0613, 0.7358, 0.8308], ["O", 0.4908, 0.716, 0.6225], ["O", 0.3636, 0.1638, 0.9622], ["Si", 0.6639, 0.3636, 0.9308], ["O", 0.7014, 0.5721, 0.8126], ["O", 0.8364, 0.2125, 0.8129], ["O", 0.3606, 0.0597, 0.9103], ["Mg", 0.6635, 0.7845, 0.7172], ["O", 0.4481, 0.969, 0.9581], ["O", 0.3359, 0.1769, 0.6338], ["O", 0.85, 0.0331, 0.8649], ["O", 0.6825, 0.6593, 0.9179], ["Si", 0.3111, 0.3085, 0.6466], ["O", 0.2441, 0.3396, 0.7287]]}, "structure_after_r2scan": {"lattice_angstrom": [[9.567, 5.524, 0.0], [-9.567, 5.524, 0.0], [0.0, 0.0, 47.192]], "sites_fractional": [["Ga", 0.0045, 0.4993, 0.5944], ["Ga", 0.1734, 0.8284, 0.5932], ["Ga", 0.9957, 0.9952, 0.5948], ["Ga", 0.1617, 0.3338, 0.5937], ["Ga", 0.3359, 0.6775, 0.5944], ["Ga", 0.3324, 0.1673, 0.5918], ["Ga", 0.4896, 0.4951, 0.595], ["Ga", 0.6461, 0.8214, 0.5932], ["Ga", 0.4977, 0.0085, 0.5927], ["Ga", 0.6745, 0.3356, 0.5963], ["Ga", 0.8248, 0.6686, 0.5997], ["Ga", 0.8319, 0.1626, 0.5937], ["N", 0.1656, 0.6628, 0.5786], ["N", 0.3283, 0.002, 0.5793], ["N", 0.1641, 0.1666, 0.5806], ["N", 0.3269, 0.5014, 0.5811], ["N", 0.4963, 0.844, 0.5787], ["N", 0.5042, 0.3336, 0.5816], ["N", 0.6594, 0.6609, 0.5819], ["N", 0.823, 0.9877, 0.5814], ["N", 0.6714, 0.1715, 0.5804], ["N", 0.8377, 0.5084, 0.5832], ["N", 0.9995, 0.8281, 0.584], ["N", 0.9971, 0.3301, 0.5799], ["Ga", 0.1666, 0.6657, 0.5386], ["Ga", 0.3326, 0.9999, 0.5386], ["Ga", 0.1661, 0.1667, 0.5393], ["Ga", 0.3321, 0.5003, 0.5398], ["Ga", 0.4995, 0.8349, 0.5384], ["Ga", 0.5019, 0.334, 0.5399], ["Ga", 0.6665, 0.6656, 0.5401], ["Ga", 0.8315, 0.9984, 0.5399], ["Ga", 0.6679, 0.1681, 0.5395], ["Ga", 0.8344, 0.5021, 0.541], ["Ga", 0.9994, 0.8315, 0.5409], ["Ga", 0.9999, 0.3334, 0.5392], ["N", 0.0, 0.5, 0.5259], ["N", 0.1667, 0.8333, 0.5259], ["N", 0.0, 0.0, 0.5259], ["N", 0.1667, 0.3333, 0.5259], ["N", 0.3333, 0.6667, 0.5259], ["N", 0.3333, 0.1667, 0.5259], ["N", 0.5, 0.5, 0.5259], ["N", 0.6667, 0.8333, 0.5259], ["N", 0.5, 0.0, 0.5259], ["N", 0.6667, 0.3333, 0.5259], ["N", 0.8333, 0.6667, 0.5259], ["N", 0.8333, 0.1667, 0.5259], ["Ga", 0.0, 0.5, 0.4845], ["Ga", 0.1667, 0.8333, 0.4845], ["Ga", 0.0, 0.0, 0.4845], ["Ga", 0.1667, 0.3333, 0.4845], ["Ga", 0.3333, 0.6667, 0.4845], ["Ga", 0.3333, 0.1667, 0.4845], ["Ga", 0.5, 0.5, 0.4845], ["Ga", 0.6667, 0.8333, 0.4845], ["Ga", 0.5, 0.0, 0.4845], ["Ga", 0.6667, 0.3333, 0.4845], ["Ga", 0.8333, 0.6667, 0.4845], ["Ga", 0.8333, 0.1667, 0.4845], ["N", 0.1667, 0.6667, 0.4709], ["N", 0.3333, 1.0, 0.4709], ["N", 0.1667, 0.1667, 0.4709], ["N", 0.3333, 0.5, 0.4709], ["N", 0.5, 0.8333, 0.4709], ["N", 0.5, 0.3333, 0.4709], ["N", 0.6667, 0.6667, 0.4709], ["N", 0.8333, 1.0, 0.4709], ["N", 0.6667, 0.1667, 0.4709], ["N", 0.8333, 0.5, 0.4709], ["N", 0.0, 0.8333, 0.4709], ["N", 1.0, 0.3333, 0.4709], ["Ga", 0.1667, 0.6667, 0.4294], ["Ga", 0.3333, 1.0, 0.4294], ["Ga", 0.1667, 0.1667, 0.4294], ["Ga", 0.3333, 0.5, 0.4294], ["Ga", 0.5, 0.8333, 0.4294], ["Ga", 0.5, 0.3333, 0.4294], ["Ga", 0.6667, 0.6667, 0.4294], ["Ga", 0.8333, 1.0, 0.4294], ["Ga", 0.6667, 0.1667, 0.4294], ["Ga", 0.8333, 0.5, 0.4294], ["Ga", 0.0, 0.8333, 0.4294], ["Ga", 1.0, 0.3333, 0.4294], ["N", 0.0, 0.5, 0.4159], ["N", 0.1667, 0.8333, 0.4159], ["N", 0.0, 0.0, 0.4159], ["N", 0.1667, 0.3333, 0.4159], ["N", 0.3333, 0.6667, 0.4159], ["N", 0.3333, 0.1667, 0.4159], ["N", 0.5, 0.5, 0.4159], ["N", 0.6667, 0.8333, 0.4159], ["N", 0.5, 0.0, 0.4159], ["N", 0.6667, 0.3333, 0.4159], ["N", 0.8333, 0.6667, 0.4159], ["N", 0.8333, 0.1667, 0.4159], ["Ga", 0.0, 0.5, 0.3744], ["Ga", 0.1667, 0.8333, 0.3744], ["Ga", 0.0, 0.0, 0.3744], ["Ga", 0.1667, 0.3333, 0.3744], ["Ga", 0.3333, 0.6667, 0.3744], ["Ga", 0.3333, 0.1667, 0.3744], ["Ga", 0.5, 0.5, 0.3744], ["Ga", 0.6667, 0.8333, 0.3744], ["Ga", 0.5, 0.0, 0.3744], ["Ga", 0.6667, 0.3333, 0.3744], ["Ga", 0.8333, 0.6667, 0.3744], ["Ga", 0.8333, 0.1667, 0.3744], ["N", 0.1667, 0.6667, 0.3608], ["N", 0.3333, 1.0, 0.3608], ["N", 0.1667, 0.1667, 0.3608], ["N", 0.3333, 0.5, 0.3608], ["N", 0.5, 0.8333, 0.3608], ["N", 0.5, 0.3333, 0.3608], ["N", 0.6667, 0.6667, 0.3608], ["N", 0.8333, 1.0, 0.3608], ["N", 0.6667, 0.1667, 0.3608], ["N", 0.8333, 0.5, 0.3608], ["N", 0.0, 0.8333, 0.3608], ["N", 1.0, 0.3333, 0.3608], ["H", 0.3333, 1.0, 0.3392], ["H", 0.1667, 0.1667, 0.3392], ["H", 0.3333, 0.5, 0.3392], ["H", 0.5, 0.8333, 0.3392], ["H", 0.6667, 0.6667, 0.3392], ["H", 0.6667, 0.1667, 0.3392], ["H", 0.8333, 0.5, 0.3392], ["H", 0.0, 0.8333, 0.3392], ["H", 1.0, 0.3333, 0.3392], ["Ga", 0.0019, 0.494, 0.9977], ["Ga", 0.1659, 0.828, 0.9982], ["Ga", 0.001, 0.0007, 0.9987], ["Ga", 0.1682, 0.3328, 0.0022], ["Ga", 0.3328, 0.6649, 0.0021], ["Ga", 0.3364, 0.1675, 0.0008], ["Ga", 0.5054, 0.5059, 0.001], ["Ga", 0.6689, 0.8341, 0.0013], ["Ga", 0.4963, 0.9986, 0.0016], ["Ga", 0.6717, 0.3434, 0.9993], ["Ga", 0.8353, 0.6687, 0.0009], ["Ga", 0.8401, 0.1733, 0.001], ["N", 0.1648, 0.6632, 0.0135], ["N", 0.3308, 0.997, 0.0136], ["N", 0.1693, 0.1654, 0.0135], ["N", 0.3364, 0.501, 0.0143], ["N", 0.5015, 0.8357, 0.0137], ["N", 0.502, 0.3367, 0.0135], ["N", 0.6689, 0.6699, 0.0157], ["N", 0.8349, 0.0019, 0.0135], ["N", 0.6652, 0.1688, 0.0117], ["N", 0.8409, 0.5037, 0.0134], ["N", 0.0057, 0.8364, 0.0127], ["N", 0.0033, 0.334, 0.0156], ["Ga", 0.1649, 0.6656, 0.0546], ["Ga", 0.3318, 0.9989, 0.055], ["Ga", 0.1666, 0.166, 0.0548], ["Ga", 0.3339, 0.5, 0.0554], ["Ga", 0.5005, 0.8336, 0.0553], ["Ga", 0.5004, 0.3341, 0.0549], ["Ga", 0.667, 0.667, 0.0559], ["Ga", 0.8341, 0.0003, 0.0548], ["Ga", 0.6667, 0.1676, 0.0545], ["Ga", 0.8354, 0.501, 0.0545], ["Ga", 0.0013, 0.8341, 0.0543], ["Ga", 0.0006, 0.3344, 0.0557], ["N", 0.0, 0.5, 0.0686], ["N", 0.1667, 0.8333, 0.0686], ["N", 0.0, 0.0, 0.0686], ["N", 0.1667, 0.3333, 0.0686], ["N", 0.3333, 0.6667, 0.0686], ["N", 0.3333, 0.1667, 0.0686], ["N", 0.5, 0.5, 0.0686], ["N", 0.6667, 0.8333, 0.0686], ["N", 0.5, 0.0, 0.0686], ["N", 0.6667, 0.3333, 0.0686], ["N", 0.8333, 0.6667, 0.0686], ["N", 0.8333, 0.1667, 0.0686], ["Ga", 0.0, 0.5, 0.1101], ["Ga", 0.1667, 0.8333, 0.1101], ["Ga", 0.0, 0.0, 0.1101], ["Ga", 0.1667, 0.3333, 0.1101], ["Ga", 0.3333, 0.6667, 0.1101], ["Ga", 0.3333, 0.1667, 0.1101], ["Ga", 0.5, 0.5, 0.1101], ["Ga", 0.6667, 0.8333, 0.1101], ["Ga", 0.5, 0.0, 0.1101], ["Ga", 0.6667, 0.3333, 0.1101], ["Ga", 0.8333, 0.6667, 0.1101], ["Ga", 0.8333, 0.1667, 0.1101], ["N", 0.1667, 0.6667, 0.1236], ["N", 0.3333, 1.0, 0.1236], ["N", 0.1667, 0.1667, 0.1236], ["N", 0.3333, 0.5, 0.1236], ["N", 0.5, 0.8333, 0.1236], ["N", 0.5, 0.3333, 0.1236], ["N", 0.6667, 0.6667, 0.1236], ["N", 0.8333, 1.0, 0.1236], ["N", 0.6667, 0.1667, 0.1236], ["N", 0.8333, 0.5, 0.1236], ["N", 0.0, 0.8333, 0.1236], ["N", 1.0, 0.3333, 0.1236], ["Ga", 0.1667, 0.6667, 0.1651], ["Ga", 0.3333, 1.0, 0.1651], ["Ga", 0.1667, 0.1667, 0.1651], ["Ga", 0.3333, 0.5, 0.1651], ["Ga", 0.5, 0.8333, 0.1651], ["Ga", 0.5, 0.3333, 0.1651], ["Ga", 0.6667, 0.6667, 0.1651], ["Ga", 0.8333, 1.0, 0.1651], ["Ga", 0.6667, 0.1667, 0.1651], ["Ga", 0.8333, 0.5, 0.1651], ["Ga", 0.0, 0.8333, 0.1651], ["Ga", 1.0, 0.3333, 0.1651], ["N", 0.0, 0.5, 0.1787], ["N", 0.1667, 0.8333, 0.1787], ["N", 0.0, 0.0, 0.1787], ["N", 0.1667, 0.3333, 0.1787], ["N", 0.3333, 0.6667, 0.1787], ["N", 0.3333, 0.1667, 0.1787], ["N", 0.5, 0.5, 0.1787], ["N", 0.6667, 0.8333, 0.1787], ["N", 0.5, 0.0, 0.1787], ["N", 0.6667, 0.3333, 0.1787], ["N", 0.8333, 0.6667, 0.1787], ["N", 0.8333, 0.1667, 0.1787], ["Ga", 0.0, 0.5, 0.2201], ["Ga", 0.1667, 0.8333, 0.2201], ["Ga", 0.0, 0.0, 0.2201], ["Ga", 0.1667, 0.3333, 0.2201], ["Ga", 0.3333, 0.6667, 0.2201], ["Ga", 0.3333, 0.1667, 0.2201], ["Ga", 0.5, 0.5, 0.2201], ["Ga", 0.6667, 0.8333, 0.2201], ["Ga", 0.5, 0.0, 0.2201], ["Ga", 0.6667, 0.3333, 0.2201], ["Ga", 0.8333, 0.6667, 0.2201], ["Ga", 0.8333, 0.1667, 0.2201], ["N", 0.1667, 0.6667, 0.2337], ["N", 0.3333, 1.0, 0.2337], ["N", 0.1667, 0.1667, 0.2337], ["N", 0.3333, 0.5, 0.2337], ["N", 0.5, 0.8333, 0.2337], ["N", 0.5, 0.3333, 0.2337], ["N", 0.6667, 0.6667, 0.2337], ["N", 0.8333, 1.0, 0.2337], ["N", 0.6667, 0.1667, 0.2337], ["N", 0.8333, 0.5, 0.2337], ["N", 0.0, 0.8333, 0.2337], ["N", 1.0, 0.3333, 0.2337], ["H", 0.3333, 1.0, 0.2553], ["H", 0.1667, 0.1667, 0.2553], ["H", 0.3333, 0.5, 0.2553], ["H", 0.5, 0.8333, 0.2553], ["H", 0.6667, 0.6667, 0.2553], ["H", 0.6667, 0.1667, 0.2553], ["H", 0.8333, 0.5, 0.2553], ["H", 0.0, 0.8333, 0.2553], ["H", 1.0, 0.3333, 0.2553], ["O", 0.4333, 0.8217, 0.6672], ["O", 0.6588, 0.002, 0.9042], ["Si", 0.5603, 0.5292, 0.8996], ["Si", 0.4877, 0.1513, 0.7901], ["O", 0.5545, 0.3895, 0.9141], ["O", 0.5067, 0.0722, 0.6285], ["O", 0.789, 0.4119, 0.6916], ["O", 0.1562, 0.2777, 0.6349], ["Si", 0.447, 0.9185, 0.8266], ["O", 0.0552, 0.3059, 0.7678], ["O", 0.6158, 0.1413, 0.7753], ["Si", 0.3178, 0.7964, 0.9469], ["O", 0.9979, 0.1963, 0.9236], ["O", 0.5921, 0.951, 0.81], ["O", 0.1579, 0.6901, 0.6716], ["O", 0.4995, 0.478, 0.7728], ["O", 0.9521, 0.8577, 0.8608], ["O", 0.7861, 0.6974, 0.6377], ["O", 0.8084, 0.8685, 0.8194], ["O", 0.0912, 0.8784, 0.751], ["Mg", 0.675, 0.8423, 0.7897], ["O", 0.4231, 0.5405, 0.9057], ["Si", 0.1138, 0.2312, 0.7473], ["O", 0.8069, 0.4169, 0.9122], ["Mg", 0.9764, 0.6761, 0.7516], ["O", 0.7405, 0.9611, 0.7038], ["O", 0.5374, 0.2184, 0.6731], ["Si", 0.7046, 0.6481, 0.6678], ["O", 0.1455, 0.4478, 0.9184], ["O", 0.6284, 0.4788, 0.6684], ["O", 0.8648, 0.1925, 0.9627], ["O", 0.5935, 0.1893, 0.932], ["Si", 0.1386, 0.5402, 0.6605], ["Si", 0.996, 0.0502, 0.9283], ["O", 0.2917, 0.3505, 0.8274], ["O", 0.2705, 0.1548, 0.8659], ["O", 0.9887, 0.4147, 0.8751], ["O", 0.1854, 0.8885, 0.8766], ["O", 0.1039, 0.5172, 0.8194], ["O", 0.144, 0.1325, 0.7695], ["O", 0.2614, 0.5596, 0.8656], ["O", 0.2651, 0.1163, 0.723], ["O", 0.3118, 0.783, 0.813], ["O", 0.3068, 0.9723, 0.6683], ["Si", 0.8788, 0.1046, 0.7063], ["Si", 0.9158, 0.9617, 0.8432], ["O", 0.9836, 0.5072, 0.7314], ["O", 0.5018, 0.3668, 0.7209], ["Mg", 0.6912, 0.4954, 0.7187], ["O", 0.3401, 0.6781, 0.9627], ["O", 0.5204, 0.5576, 0.9629], ["Mg", 0.6534, 0.684, 0.8387], ["O", 0.5675, 0.3189, 0.7984], ["Si", 0.4513, 0.6917, 0.6564], ["Si", 0.9188, 0.3961, 0.7061], ["Si", 0.7386, 0.9315, 0.8883], ["O", 0.5776, 0.7291, 0.7555], ["Mg", 0.9227, 0.3725, 0.8335], ["Si", 0.0319, 0.3303, 0.946], ["O", 0.4291, 0.44, 0.6315], ["Si", 0.1429, 0.6754, 0.8104], ["O", 0.2958, 0.5561, 0.6614], ["Mg", 0.2944, 0.5288, 0.8221], ["O", 0.2743, 0.8098, 0.624], ["O", 0.7316, 0.3647, 0.6337], ["O", 0.3098, 0.286, 0.6799], ["O", 0.129, 0.2865, 0.8727], ["Si", 0.8784, 0.4703, 0.8817], ["Si", 0.1965, 0.2324, 0.8487], ["Si", 0.4251, 0.1073, 0.6516], ["Si", 0.039, 0.7755, 0.8619], ["O", 0.5774, 0.6879, 0.6729], ["O", 0.98, 0.1471, 0.6783], ["Mg", 0.3302, 0.5094, 0.9419], ["O", 0.3487, 0.0814, 0.7718], ["O", 0.5111, 0.6651, 0.8092], ["Si", 0.2274, 0.0378, 0.8905], ["Mg", 0.4238, 0.7071, 0.8839], ["O", 0.3586, 0.7981, 0.9145], ["Mg", 0.977, 0.1453, 0.7938], ["O", 0.0862, 0.5054, 0.6285], ["O", 0.4519, 0.8881, 0.8593], ["O", 0.173, 0.3465, 0.9635], ["O", 0.0035, 0.0152, 0.9607], ["O", 0.7904, 0.029, 0.7746], ["O", 0.7793, 0.4005, 0.8544], ["Si", 0.6768, 0.3643, 0.6649], ["Si", 0.9889, 0.1426, 0.6452], ["O", 0.8514, 0.2339, 0.714], ["Si", 0.6412, 0.4835, 0.7836], ["O", 0.63, 0.7856, 0.8738], ["O", 0.7676, 0.6867, 0.7001], ["Si", 0.4327, 0.0988, 0.9425], ["O", 0.6669, 0.831, 0.9611], ["O", 0.035, 0.4243, 0.6821], ["O", 0.758, 0.5353, 0.7585], ["O", 0.9936, 0.0095, 0.633], ["O", 0.0565, 0.1024, 0.8308], ["O", 0.5939, 0.5248, 0.8666], ["Si", 0.1433, 0.4327, 0.8838], ["Mg", 0.7407, 0.0215, 0.9415], ["Si", 0.343, 0.2808, 0.7139], ["O", 0.0913, 0.6552, 0.7786], ["O", 0.4491, 0.067, 0.8207], ["O", 0.9579, 0.6392, 0.8816], ["O", 0.1144, 0.0392, 0.9108], ["O", 0.9889, 0.1094, 0.7294], ["O", 0.3034, 0.5569, 0.7757], ["Mg", 0.1146, 0.5024, 0.7627], ["O", 0.0098, 0.4554, 0.9604], ["Mg", 0.4791, 0.9783, 0.8942], ["O", 0.8762, 0.1733, 0.6308], ["Si", 0.4642, 0.6032, 0.7761], ["Si", 0.7128, 0.094, 0.7923], ["Mg", 0.6228, 0.4108, 0.8392], ["Si", 0.2049, 0.037, 0.7534], ["Si", 0.6741, 0.6877, 0.951], ["O", 0.1875, 0.8067, 0.9594], ["O", 0.8121, 0.6997, 0.9645], ["O", 0.6893, 0.4055, 0.9632], ["O", 0.8397, 0.9374, 0.9156], ["Si", 0.2922, 0.8261, 0.6585], ["O", 0.0644, 0.7341, 0.8308], ["O", 0.4899, 0.7127, 0.6227], ["O", 0.3648, 0.1621, 0.9623], ["Si", 0.6668, 0.3613, 0.9308], ["O", 0.7027, 0.5681, 0.8127], ["O", 0.8359, 0.2067, 0.8123], ["O", 0.3606, 0.0575, 0.9105], ["Mg", 0.6669, 0.7813, 0.7176], ["O", 0.4485, 0.9673, 0.9581], ["O", 0.3355, 0.1737, 0.6339], ["O", 0.8522, 0.0295, 0.8648], ["O", 0.6828, 0.6596, 0.9178], ["Si", 0.3115, 0.3056, 0.6471], ["O", 0.2481, 0.3399, 0.7291]]}, "definitions": "The barrier for holes is the channel's valence edge less the insulator's, and that for electrons is the insulator's conduction edge less the channel's. By our own rule, the glass's valence edge passes over one filled level for every 20 anions, which in oxides usually puts it 0.2 to 0.7 eV under the highest, and with nitrogen can put it further. Its conduction edge passes over up to as many empty levels that are spread over fewer than ten atoms.", "run_times": ["r²SCAN and HSE06 on the channel's crystal (4 atoms): 11 s on 16 vCPUs (Intel Xeon).", "melt, quench and vibrations of the glass with PET-MAD, 6 runs (119 atoms): 2,478 to 2,575 s each on 4 vCPUs (AMD EPYC).", "r²SCAN relaxation of the glass in the DFT code, 6 runs (119 atoms): 84 to 289 s each on 16 vCPUs (AMD EPYC).", "levels of the glass in the DFT code, once with HSE06 and twice with dielectric-dependent PBE0, 6 runs (119 atoms): 257 to 471 s each on 16 vCPUs (AMD EPYC, Intel Xeon).", "melt and quench of the insulator on the channel with PET-MAD, 10 runs (304 atoms): 686 to 1,648 s each on 16 vCPUs (AMD EPYC, Intel Xeon).", "r²SCAN relaxation of the stack in the DFT code, 10 runs (394 atoms): 387 to 840 s each on 16 vCPUs (Intel Xeon)."]}